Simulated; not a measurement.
{"material": "SrPt3Al2", "structure_type": "space group P6/mmm", "space_group": "P6/mmm (191)", "method": "Plane-wave PAW DFT, on a perfect, fully ordered crystal. r²SCAN, PBEsol and RPBE each relaxed it at 0 K within its space group, and searched its primitive cell for a lower electronic or magnetic state. Each keeps its own lattice. The main method is r²SCAN, whose lattice and moments any further method takes, with no such search. Spin–orbit coupling is left out unless it's named. Each film or square line is a flawless single crystal at 295 K, with the bulk's bands, and with walls that are assumed to scatter every electron diffusely. Grain boundaries, liners, surface states and confinement are left out, so the narrowest widths only show that model's limit. It's solved in the relaxation-time approximation, in which each state takes the transport time of the nearest patch of the Fermi surface in the bulk's full Boltzmann solution for scattering by phonons. A mean is over 192 evenly spread orientations, as for long grains in series.", "lab_check": "This model passed its lab check on elemental metals' films. With diffuse faces the main method differed from 16 measured rises in resistivity of thin single-crystal films, of 6 elemental metals and nearly all from one laboratory, by 39% on average (12 too low), where our limit for passing is 50%, and gave about half of the one magnet's. It differed from 12 less certain values by a factor of 1.5 on average. An earlier study of this model missed a stricter limit on more films. Lines are unchecked. No compound has a firm check.", "conventional_cell_by_method": {"r²SCAN": {"a_A": 5.6931, "c_A": 3.8987}, "PBEsol": {"a_A": 5.6411, "c_A": 3.9106}, "RPBE": {"a_A": 5.7738, "c_A": 3.9594}}, "primitive_cell_in_r²SCAN": {"vectors_A": [[5.6931, 0.0, 0.0], [-2.8465, 4.9304, 0.0], [0.0, 0.0, 3.8987]], "fractional_sites": [["Sr", 0.0, 0.0, 0.0], ["Pt", 0.5, 0.0, 0.5], ["Pt", 0.0, 0.5, 0.5], ["Pt", 0.5, 0.5, 0.5], ["Al", 0.3333, 0.6667, 0.0], ["Al", 0.6667, 0.3333, 0.0]]}, "doubts": ["Some of these results are doubtful; see the notes after them."], "largest_difference_from_a_fuller_solution_on_the_Cartesian_axes_at_5_to_20_nm_percent": {"PBEsol": 1.6}, "widths_nm": [2, 3, 4, 5, 7, 10, 15, 20, 30, 50], "mean_resistivity_uohm_cm": {"PBEsol": {"bulk": 19.4, "film": [82.0, 63.2, 53.3, 47.1, 39.6, 33.7, 29.0, 26.5, 24.0, 22.0], "line": [160.0, 114.0, 90.5, 76.5, 60.2, 47.9, 38.2, 33.3, 28.4, 24.6]}}, "least_and_most_of_the_orientations_tried_in_PBEsol_uohm_cm": {"film": {"5 nm": [7.94, 70.3], "10 nm": [6.54, 48.4], "20 nm": [5.8, 36.8]}, "line": {"5 nm": [11.0, 110.0], "10 nm": [7.99, 66.9], "20 nm": [6.5, 45.7]}}, "by_top_face_in_PBEsol_uohm_cm": {"(0001), with the current along [11-20]": {"film": {"5 nm": 50.5, "10 nm": 40.0, "20 nm": 33.7}, "line": {"5 nm": 73.0, "10 nm": 52.1, "20 nm": 40.1}}, "(0001), with the current at right angles to [11-20]": {"film": {"5 nm": 50.5, "10 nm": 40.0, "20 nm": 33.7}, "line": {"5 nm": 109.0, "10 nm": 66.5, "20 nm": 45.4}}, "(10-10), with the current along [0001]": {"film": {"5 nm": 7.94, "10 nm": 6.54, "20 nm": 5.8}, "line": {"5 nm": 11.0, "10 nm": 7.99, "20 nm": 6.5}}, "(10-10), with the current at right angles to [0001]": {"film": {"5 nm": 43.0, "10 nm": 36.3, "20 nm": 32.1}, "line": {"5 nm": 73.0, "10 nm": 52.1, "20 nm": 40.1}}, "(11-20), with the current along [0001]": {"film": {"5 nm": 8.16, "10 nm": 6.61, "20 nm": 5.83}, "line": {"5 nm": 11.0, "10 nm": 7.99, "20 nm": 6.5}}, "(11-20), with the current at right angles to [0001]": {"film": {"5 nm": 66.5, "10 nm": 47.1, "20 nm": 36.5}, "line": {"5 nm": 109.0, "10 nm": 66.5, "20 nm": 45.4}}, "(10-11), with the current along [-12-10]": {"film": {"5 nm": 55.9, "10 nm": 42.7, "20 nm": 34.9}, "line": {"5 nm": 73.9, "10 nm": 52.8, "20 nm": 40.7}}, "(10-11), with the current at right angles to [-12-10]": {"film": {"5 nm": 57.7, "10 nm": 38.4, "20 nm": 27.9}, "line": {"5 nm": 80.2, "10 nm": 48.9, "20 nm": 33.1}}}, "no_result": {"r²SCAN": "Its harmonic phonons have imaginary modes, of up to 3.1i meV, beside which the resistivity has no converged value. With any such modes left out, the bulk's mean came to 12.1 µΩ cm at 295 K, which may be far off.", "RPBE": "Its harmonic phonons have imaginary modes, of up to 0.74i meV, beside which the resistivity has no converged value. With any such modes left out, the bulk's mean came to 12.6 µΩ cm at 295 K, which may be far off.", "r²SCAN with spin–orbit coupling": "Its harmonic phonons have imaginary modes, of up to 1.8i meV, beside which the resistivity has no converged value. With any such modes left out, the bulk's mean came to 14.4 µΩ cm at 295 K, which may be far off."}, "mean_resistivity_of_a_10_nm_line": {"over_copper's_in_the_same_functional": {"PBEsol": 5.97}}, "mean_resistivity_of_a_5_nm_line": {"over_copper's_in_the_same_functional": {"PBEsol": 5.33}}, "notes_on_the_results": {"doubts": ["Its lattice has imaginary harmonic phonons at 295 K in r²SCAN, RPBE and r²SCAN with spin–orbit coupling, of up to 3.1i meV. Whether the real crystal keeps this structure wasn't calculated."]}, "run_times": ["r²SCAN relaxation of the crystal, with a search for lower electronic states, in the DFT code (6 atoms): 89 s on 32 vCPUs (Intel Xeon).", "PBEsol relaxation of the crystal, with a search for lower electronic states, in the DFT code (6 atoms): 49 s on 32 vCPUs (AMD EPYC 9755).", "RPBE relaxation of the crystal, with a search for lower electronic states, in the DFT code (6 atoms): 36 s on 32 vCPUs (AMD EPYC).", "r²SCAN phonons and phonon-limited resistivity, in the DFT code (6 atoms): 130 s on one H100.", "PBEsol phonons and phonon-limited resistivity, in the DFT code (6 atoms): 112 s on one H100.", "RPBE phonons and phonon-limited resistivity, in the DFT code (6 atoms): 116 s on one H100.", "r²SCAN with spin–orbit coupling phonons and phonon-limited resistivity, in the DFT code (6 atoms): 410 s on one H100."]}